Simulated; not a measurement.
{"formula": "Hf2GeAs", "space_group": "R-3m", "property": "Bader charges", "method": {"name": "r²SCAN, with Bader's analysis of the density", "program": "our DFT code", "known_error": "In our tests on over 100 crystals, our DFT code's and VASP's mean charges of an element differed by 0.01 e in the median, and by about 0.3 e at most, in perchlorates, where our DFT code's match a calculation with all the electrons."}, "notes": ["A Bader charge is not an oxidation state: in a salt it's usually smaller, and in an alloy it also counts how the atoms share the space.", "Our own script averages the atoms' charges, and gives any maximum of the density on a bond between two like atoms of a non-metal or metalloid to those atoms.", "Electrons between the atoms, as in an electride, count as an atom's unless the density has a maximum there.", "The values leave out spin–orbit coupling."], "structure": {"cell": {"a": 3.824, "c": 18.757}, "sites": [["Hf", "6c", 0, 0, 0.2518], ["Ge", "3a", 0, 0, 0], ["As", "3b", 0, 0, 0.5]], "relaxed_in": "r²SCAN", "starting_structure": "a calculated one from the Alexandria database"}, "values": {"mean_charges_e": {"Hf": 1.7, "Ge": -1.74, "As": -1.65}, "mean_basin_volumes_Å3": {"Hf": 14.4, "Ge": 24.9, "As": 25.5}}, "ground_state": {"method": "r²SCAN", "program": "our DFT code", "energy_above_hull_meV_per_atom": 26, "magnetic_order": "none"}, "run_times": {"this_property": ["Our DFT code, r²SCAN single point with Bader charges (4 atoms, 2,916 k-points): 23 s on 4 vCPUs (AMD EPYC)."]}}